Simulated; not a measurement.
{"material": "amorphous La₀.₅Mg₀.₅O₀.₉₁N₀.₂₃ on GaN", "family": "amorphous insulators on GaN and silicon carbide", "design": {"channel": "GaN", "host": "La", "guest": "Mg", "share": 0.5, "nitrogen": 0.2}, "what": "one periodic stack of amorphous La₀.₅Mg₀.₅O₀.₉₁N₀.₂₃ and GaN(0001), with two interfaces", "formula": "Ga120La26Mg26H18N134O53", "method": "Quenched from the melt with the learned potential PET-MAD, and partly relaxed in r²SCAN with the channel's inner planes held. The barriers use this stack's line-up, HSE06 edges for the channel, and dielectric-dependent PBE0 edges for the vibrating glass. The channel is two mirrored halves, whose backs are capped with hydrogen and face each other across a gap.", "check_against_measurements": {"summary": "Barriers for holes were compared with 18 photoemission values from three groups, mostly of simple oxides on GaN. A change of insulator within one group's values was 0.63 eV off, against 1.03 eV for predicting no change, but among the metal oxides alone it was hardly better than predicting no change. Barriers for electrons failed the same check (1.6 eV off, no better than no change), and oxynitrides, the interface's own dipole and the other properties are unchecked.", "properties": {"barrier for holes": {"bar": "missed, with an error in a change of 0.63 eV, where 0.5 was allowed and predicting no change gives 1.03", "least_change_taken_as_resolved": "0.65 eV"}}, "failed": {"barrier for electrons": "an error in a change of 1.63 eV, against a bar of 0.50 and 1.60 for predicting no change"}}, "known_limit": "Against 12 measured cases on GaN and SiC, ten of this method's conduction edges were within about 0.8 eV, as often high as low. MgO's was about 3 eV too low, and that of an oxide of Al and Ti 1.5 eV too high. So a change in the barrier for electrons between insulators was no better than predicting none.", "caveats": ["By our own rule, a cell is partly crystallised if its cations' strongest Bragg peak is over half a perfect crystal's. Glassy ones have 0.15 to 0.4 of it, and some lie between.", "The hybrid's gaps of these glasses can miss those of real films by about 2 eV either way. Silica's is 9.9 eV against a measured 8.9 (Afanas'ev and Stesmans, 2000), and MgO's barriers on GaN are 2.3 eV for holes and 0.1 for electrons, against a measured 1.2 and 2.8 (Supardan and colleagues, 2019)."], "why_null": "On GaN, this method put the conduction edge about 3 eV too low for MgO, and 1.5 eV too high for an oxide of Al and Ti, so it gives no barrier for electrons for insulators like those.", "against_photoemission": "This very pair wasn't compared. In the check's La₂O₃ on GaN, the barrier for holes is 0.97 eV below one group's measured value. In the check's MgO on GaN, the insulator's conduction edge over the channel's valence edge is 2.91 eV below one group's measured value, and the barrier for holes is 1.12 eV above one group's measured value. Nitrogen moves the valence edge, and this design may miss by another amount.", "quench_ps": 13.8, "partly_crystallised": false, "strongest_bragg_peak_of_the_cations": 0.167, "barriers_ev": {"electrons": null, "holes": -0.975}, "r2scan_gap_at_one_k_point_ev": 0.953, "largest_force_left_ev_angstrom": 0.14, "structure_from_learned_potential": {"lattice_angstrom": [[9.567, 5.524, 0.0], [-9.567, 5.524, 0.0], [0.0, 0.0, 48.074]], "sites_fractional": [["Ga", 0.0007, 0.5006, 0.5748], ["Ga", 0.1698, 0.8344, 0.5791], ["Ga", 0.0045, 0.0052, 0.5813], ["Ga", 0.1684, 0.3362, 0.5852], ["Ga", 0.3338, 0.6663, 0.5839], ["Ga", 0.3344, 0.1722, 0.585], ["Ga", 0.5034, 0.5001, 0.5869], ["Ga", 0.6682, 0.8355, 0.584], ["Ga", 0.5012, 0.0059, 0.5834], ["Ga", 0.6664, 0.3364, 0.5852], ["Ga", 0.8377, 0.6718, 0.5827], ["Ga", 0.8342, 0.1698, 0.5848], ["N", 0.1694, 0.6651, 0.5685], ["N", 0.3367, 0.0044, 0.5693], ["N", 0.1683, 0.1729, 0.5697], ["N", 0.336, 0.501, 0.5713], ["N", 0.5011, 0.8363, 0.5714], ["N", 0.5038, 0.3371, 0.5704], ["N", 0.6688, 0.6698, 0.571], ["N", 0.8331, 0.0028, 0.5707], ["N", 0.6694, 0.1715, 0.571], ["N", 0.8335, 0.5019, 0.5704], ["N", 0.0016, 0.8361, 0.5688], ["N", 0.0006, 0.3331, 0.5704], ["Ga", 0.1693, 0.6679, 0.5277], ["Ga", 0.3351, 0.0024, 0.5292], ["Ga", 0.168, 0.168, 0.5295], ["Ga", 0.3342, 0.4995, 0.5304], ["Ga", 0.5004, 0.834, 0.53], ["Ga", 0.5, 0.3339, 0.5302], ["Ga", 0.6655, 0.6664, 0.5301], ["Ga", 0.8328, 0.9999, 0.5297], ["Ga", 0.667, 0.1676, 0.53], ["Ga", 0.8304, 0.4997, 0.5286], ["Ga", 0.9995, 0.8337, 0.5286], ["Ga", 0.0005, 0.3304, 0.5288], ["N", 0.0, 0.5, 0.5163], ["N", 0.1667, 0.8333, 0.5163], ["N", 0.0, 0.0, 0.5163], ["N", 0.1667, 0.3333, 0.5163], ["N", 0.3333, 0.6667, 0.5163], ["N", 0.3333, 0.1667, 0.5163], ["N", 0.5, 0.5, 0.5163], ["N", 0.6667, 0.8333, 0.5163], ["N", 0.5, 0.0, 0.5163], ["N", 0.6667, 0.3333, 0.5163], ["N", 0.8333, 0.6667, 0.5163], ["N", 0.8333, 0.1667, 0.5163], ["Ga", 0.0, 0.5, 0.4756], ["Ga", 0.1667, 0.8333, 0.4756], ["Ga", 0.0, 0.0, 0.4756], ["Ga", 0.1667, 0.3333, 0.4756], ["Ga", 0.3333, 0.6667, 0.4756], ["Ga", 0.3333, 0.1667, 0.4756], ["Ga", 0.5, 0.5, 0.4756], ["Ga", 0.6667, 0.8333, 0.4756], ["Ga", 0.5, 0.0, 0.4756], ["Ga", 0.6667, 0.3333, 0.4756], ["Ga", 0.8333, 0.6667, 0.4756], ["Ga", 0.8333, 0.1667, 0.4756], ["N", 0.1667, 0.6667, 0.4623], ["N", 0.3333, 1.0, 0.4623], ["N", 0.1667, 0.1667, 0.4623], ["N", 0.3333, 0.5, 0.4623], ["N", 0.5, 0.8333, 0.4623], ["N", 0.5, 0.3333, 0.4623], ["N", 0.6667, 0.6667, 0.4623], ["N", 0.8333, 1.0, 0.4623], ["N", 0.6667, 0.1667, 0.4623], ["N", 0.8333, 0.5, 0.4623], ["N", 0.0, 0.8333, 0.4623], ["N", 1.0, 0.3333, 0.4623], ["Ga", 0.1667, 0.6667, 0.4216], ["Ga", 0.3333, 1.0, 0.4216], ["Ga", 0.1667, 0.1667, 0.4216], ["Ga", 0.3333, 0.5, 0.4216], ["Ga", 0.5, 0.8333, 0.4216], ["Ga", 0.5, 0.3333, 0.4216], ["Ga", 0.6667, 0.6667, 0.4216], ["Ga", 0.8333, 1.0, 0.4216], ["Ga", 0.6667, 0.1667, 0.4216], ["Ga", 0.8333, 0.5, 0.4216], ["Ga", 0.0, 0.8333, 0.4216], ["Ga", 1.0, 0.3333, 0.4216], ["N", 0.0, 0.5, 0.4082], ["N", 0.1667, 0.8333, 0.4082], ["N", 0.0, 0.0, 0.4082], ["N", 0.1667, 0.3333, 0.4082], ["N", 0.3333, 0.6667, 0.4082], ["N", 0.3333, 0.1667, 0.4082], ["N", 0.5, 0.5, 0.4082], ["N", 0.6667, 0.8333, 0.4082], ["N", 0.5, 0.0, 0.4082], ["N", 0.6667, 0.3333, 0.4082], ["N", 0.8333, 0.6667, 0.4082], ["N", 0.8333, 0.1667, 0.4082], ["Ga", 0.0, 0.5, 0.3675], ["Ga", 0.1667, 0.8333, 0.3675], ["Ga", 0.0, 0.0, 0.3675], ["Ga", 0.1667, 0.3333, 0.3675], ["Ga", 0.3333, 0.6667, 0.3675], ["Ga", 0.3333, 0.1667, 0.3675], ["Ga", 0.5, 0.5, 0.3675], ["Ga", 0.6667, 0.8333, 0.3675], ["Ga", 0.5, 0.0, 0.3675], ["Ga", 0.6667, 0.3333, 0.3675], ["Ga", 0.8333, 0.6667, 0.3675], ["Ga", 0.8333, 0.1667, 0.3675], ["N", 0.1667, 0.6667, 0.3542], ["N", 0.3333, 1.0, 0.3542], ["N", 0.1667, 0.1667, 0.3542], ["N", 0.3333, 0.5, 0.3542], ["N", 0.5, 0.8333, 0.3542], ["N", 0.5, 0.3333, 0.3542], ["N", 0.6667, 0.6667, 0.3542], ["N", 0.8333, 1.0, 0.3542], ["N", 0.6667, 0.1667, 0.3542], ["N", 0.8333, 0.5, 0.3542], ["N", 0.0, 0.8333, 0.3542], ["N", 1.0, 0.3333, 0.3542], ["H", 0.3333, 1.0, 0.333], ["H", 0.1667, 0.1667, 0.333], ["H", 0.3333, 0.5, 0.333], ["H", 0.5, 0.8333, 0.333], ["H", 0.6667, 0.6667, 0.333], ["H", 0.6667, 0.1667, 0.333], ["H", 0.8333, 0.5, 0.333], ["H", 0.0, 0.8333, 0.333], ["H", 1.0, 0.3333, 0.333], ["Ga", 0.9978, 0.4936, 0.0087], ["Ga", 0.1775, 0.8215, 0.999], ["Ga", 0.9963, 0.9939, 0.9976], ["Ga", 0.1745, 0.339, 0.9974], ["Ga", 0.3223, 0.6785, 0.9996], ["Ga", 0.3299, 0.1569, 0.9983], ["Ga", 0.5072, 0.4958, 0.998], ["Ga", 0.6495, 0.8139, 0.0016], ["Ga", 0.5079, 0.0009, 0.999], ["Ga", 0.6637, 0.3294, 0.008], ["Ga", 0.8459, 0.6712, 0.997], ["Ga", 0.8332, 0.1602, 0.0002], ["N", 0.1572, 0.6571, 0.0183], ["N", 0.3377, 0.9962, 0.0125], ["N", 0.1648, 0.1653, 0.0117], ["N", 0.341, 0.51, 0.0108], ["N", 0.4948, 0.833, 0.0146], ["N", 0.4949, 0.3257, 0.0136], ["N", 0.6744, 0.6593, 0.0127], ["N", 0.8258, 0.9885, 0.0121], ["N", 0.6712, 0.1668, 0.0143], ["N", 0.8312, 0.4984, 0.0132], ["N", 0.0112, 0.8347, 0.0115], ["N", 0.0011, 0.3272, 0.0135], ["Ga", 0.168, 0.668, 0.0571], ["Ga", 0.334, 0.9997, 0.0533], ["Ga", 0.1661, 0.1661, 0.0529], ["Ga", 0.3345, 0.5021, 0.0526], ["Ga", 0.4991, 0.8334, 0.0545], ["Ga", 0.4964, 0.3324, 0.0548], ["Ga", 0.6677, 0.6653, 0.0536], ["Ga", 0.8328, 0.9976, 0.0535], ["Ga", 0.6666, 0.1641, 0.0553], ["Ga", 0.8333, 0.5023, 0.0557], ["Ga", 0.0023, 0.8342, 0.0529], ["Ga", 0.0009, 0.3306, 0.055], ["N", 0.0, 0.5, 0.0673], ["N", 0.1667, 0.8333, 0.0673], ["N", 0.0, 0.0, 0.0673], ["N", 0.1667, 0.3333, 0.0673], ["N", 0.3333, 0.6667, 0.0673], ["N", 0.3333, 0.1667, 0.0673], ["N", 0.5, 0.5, 0.0673], ["N", 0.6667, 0.8333, 0.0673], ["N", 0.5, 0.0, 0.0673], ["N", 0.6667, 0.3333, 0.0673], ["N", 0.8333, 0.6667, 0.0673], ["N", 0.8333, 0.1667, 0.0673], ["Ga", 0.0, 0.5, 0.108], ["Ga", 0.1667, 0.8333, 0.108], ["Ga", 0.0, 0.0, 0.108], ["Ga", 0.1667, 0.3333, 0.108], ["Ga", 0.3333, 0.6667, 0.108], ["Ga", 0.3333, 0.1667, 0.108], ["Ga", 0.5, 0.5, 0.108], ["Ga", 0.6667, 0.8333, 0.108], ["Ga", 0.5, 0.0, 0.108], ["Ga", 0.6667, 0.3333, 0.108], ["Ga", 0.8333, 0.6667, 0.108], ["Ga", 0.8333, 0.1667, 0.108], ["N", 0.1667, 0.6667, 0.1214], ["N", 0.3333, 1.0, 0.1214], ["N", 0.1667, 0.1667, 0.1214], ["N", 0.3333, 0.5, 0.1214], ["N", 0.5, 0.8333, 0.1214], ["N", 0.5, 0.3333, 0.1214], ["N", 0.6667, 0.6667, 0.1214], ["N", 0.8333, 1.0, 0.1214], ["N", 0.6667, 0.1667, 0.1214], ["N", 0.8333, 0.5, 0.1214], ["N", 0.0, 0.8333, 0.1214], ["N", 1.0, 0.3333, 0.1214], ["Ga", 0.1667, 0.6667, 0.1621], ["Ga", 0.3333, 1.0, 0.1621], ["Ga", 0.1667, 0.1667, 0.1621], ["Ga", 0.3333, 0.5, 0.1621], ["Ga", 0.5, 0.8333, 0.1621], ["Ga", 0.5, 0.3333, 0.1621], ["Ga", 0.6667, 0.6667, 0.1621], ["Ga", 0.8333, 1.0, 0.1621], ["Ga", 0.6667, 0.1667, 0.1621], ["Ga", 0.8333, 0.5, 0.1621], ["Ga", 0.0, 0.8333, 0.1621], ["Ga", 1.0, 0.3333, 0.1621], ["N", 0.0, 0.5, 0.1754], ["N", 0.1667, 0.8333, 0.1754], ["N", 0.0, 0.0, 0.1754], ["N", 0.1667, 0.3333, 0.1754], ["N", 0.3333, 0.6667, 0.1754], ["N", 0.3333, 0.1667, 0.1754], ["N", 0.5, 0.5, 0.1754], ["N", 0.6667, 0.8333, 0.1754], ["N", 0.5, 0.0, 0.1754], ["N", 0.6667, 0.3333, 0.1754], ["N", 0.8333, 0.6667, 0.1754], ["N", 0.8333, 0.1667, 0.1754], ["Ga", 0.0, 0.5, 0.2161], ["Ga", 0.1667, 0.8333, 0.2161], ["Ga", 0.0, 0.0, 0.2161], ["Ga", 0.1667, 0.3333, 0.2161], ["Ga", 0.3333, 0.6667, 0.2161], ["Ga", 0.3333, 0.1667, 0.2161], ["Ga", 0.5, 0.5, 0.2161], ["Ga", 0.6667, 0.8333, 0.2161], ["Ga", 0.5, 0.0, 0.2161], ["Ga", 0.6667, 0.3333, 0.2161], ["Ga", 0.8333, 0.6667, 0.2161], ["Ga", 0.8333, 0.1667, 0.2161], ["N", 0.1667, 0.6667, 0.2294], ["N", 0.3333, 1.0, 0.2294], ["N", 0.1667, 0.1667, 0.2294], ["N", 0.3333, 0.5, 0.2294], ["N", 0.5, 0.8333, 0.2294], ["N", 0.5, 0.3333, 0.2294], ["N", 0.6667, 0.6667, 0.2294], ["N", 0.8333, 1.0, 0.2294], ["N", 0.6667, 0.1667, 0.2294], ["N", 0.8333, 0.5, 0.2294], ["N", 0.0, 0.8333, 0.2294], ["N", 1.0, 0.3333, 0.2294], ["H", 0.3333, 1.0, 0.2506], ["H", 0.1667, 0.1667, 0.2506], ["H", 0.3333, 0.5, 0.2506], ["H", 0.5, 0.8333, 0.2506], ["H", 0.6667, 0.6667, 0.2506], ["H", 0.6667, 0.1667, 0.2506], ["H", 0.8333, 0.5, 0.2506], ["H", 0.0, 0.8333, 0.2506], ["H", 1.0, 0.3333, 0.2506], ["N", 0.1561, 0.8959, 0.6688], ["O", 0.2632, 0.4098, 0.8234], ["O", 0.3134, 0.1372, 0.9604], ["Mg", 0.0248, 0.8504, 0.6338], ["O", 0.8504, 0.8855, 0.7865], ["O", 0.4164, 0.7017, 0.783], ["O", 0.8104, 0.5529, 0.8824], ["O", 0.9441, 0.915, 0.869], ["O", 0.5176, 0.4624, 0.9603], ["Mg", 0.0864, 0.3163, 0.7538], ["La", 0.2408, 0.2918, 0.8731], ["O", 0.9613, 0.265, 0.7207], ["Mg", 0.8494, 0.7133, 0.8609], ["O", 0.8392, 0.1711, 0.9621], ["O", 0.9803, 0.9956, 0.9586], ["La", 0.5595, 0.6741, 0.8808], ["O", 0.9399, 0.0597, 0.672], ["La", 0.3638, 0.9212, 0.9334], ["La", 0.1526, 0.6797, 0.6567], ["O", 0.191, 0.0652, 0.719], ["N", 0.3273, 0.168, 0.6231], ["Mg", 0.3555, 0.0639, 0.8271], ["La", 0.0352, 0.6502, 0.7955], ["Mg", 0.7114, 0.211, 0.9383], ["La", 0.345, 0.3035, 0.7952], ["O", 0.0291, 0.2884, 0.8696], ["N", 0.9043, 0.4345, 0.9321], ["O", 0.2374, 0.2884, 0.6746], ["O", 0.4304, 0.7648, 0.9088], ["La", 0.9983, 0.3363, 0.8196], ["O", 0.8823, 0.8892, 0.7197], ["La", 0.0242, 0.5465, 0.7246], ["O", 0.7932, 0.0715, 0.8281], ["Mg", 0.418, 0.5637, 0.7563], ["La", 0.0494, 0.9374, 0.756], ["O", 0.5407, 0.5214, 0.7811], ["O", 0.5581, 0.029, 0.9617], ["N", 0.8479, 0.4198, 0.8015], ["La", 0.9618, 0.4701, 0.8843], ["N", 0.451, 0.0159, 0.8582], ["O", 0.2032, 0.141, 0.911], ["O", 0.0023, 0.0021, 0.62], ["La", 0.4273, 0.9239, 0.7688], ["O", 0.1667, 0.8185, 0.6166], ["O", 0.2465, 0.1535, 0.8365], ["Mg", 0.1636, 0.1695, 0.6396], ["O", 0.57, 0.2481, 0.9197], ["O", 0.0281, 0.1824, 0.7854], ["N", 0.7641, 0.2813, 0.859], ["La", 0.7166, 0.524, 0.9275], ["O", 0.5206, 0.2676, 0.6796], ["La", 0.7364, 0.9392, 0.9389], ["O", 0.7538, 0.7599, 0.913], ["O", 0.7324, 0.623, 0.6731], ["Mg", 0.6873, 0.6791, 0.638], ["O", 0.2826, 0.3613, 0.7513], ["Mg", 0.8226, 0.0489, 0.7873], ["Mg", 0.4993, 0.3187, 0.6404], ["La", 0.9956, 0.3037, 0.6714], ["O", 0.1456, 0.5959, 0.8339], ["O", 0.5007, 0.6224, 0.7191], ["Mg", 0.6736, 0.1723, 0.6403], ["O", 0.8931, 0.6718, 0.96], ["Mg", 0.3791, 0.6961, 0.7059], ["Mg", 0.9985, 0.3387, 0.9488], ["La", 0.3078, 0.7875, 0.8678], ["O", 0.6636, 0.6284, 0.8435], ["O", 0.3193, 0.8053, 0.729], ["N", 0.1787, 0.355, 0.9584], ["N", 0.6748, 0.0419, 0.7611], ["La", 0.3432, 0.5009, 0.6508], ["O", 0.6797, 0.3425, 0.6244], ["La", 0.682, 0.2729, 0.7652], ["Mg", 0.3119, 0.6014, 0.8171], ["Mg", 0.1548, 0.166, 0.9493], ["O", 0.2046, 0.9385, 0.7956], ["O", 0.4206, 0.8202, 0.6738], ["O", 0.5835, 0.7597, 0.9657], ["Mg", 0.6306, 0.113, 0.8312], ["Mg", 0.3132, 0.9924, 0.6333], ["La", 0.3838, 0.5637, 0.9418], ["O", 0.33, 0.6733, 0.6224], ["La", 0.6909, 0.4156, 0.8339], ["O", 0.9433, 0.7342, 0.8264], ["La", 0.3625, 0.2903, 0.7123], ["N", 0.4343, 0.4557, 0.9033], ["O", 0.153, 0.3357, 0.6238], ["La", 0.0191, 0.895, 0.9131], ["N", 0.529, 0.2059, 0.8054], ["Mg", 0.0497, 0.6431, 0.9441], ["O", 0.4591, 0.7225, 0.8428], ["O", 0.7178, 0.1544, 0.6804], ["La", 0.7766, 0.0379, 0.7157], ["La", 0.7361, 0.6435, 0.7187], ["O", 0.7615, 0.4364, 0.7264], ["O", 0.4602, 0.123, 0.7388], ["La", 0.6293, 0.7279, 0.8052], ["Mg", 0.0416, 0.9754, 0.6908], ["O", 0.67, 0.8409, 0.6247], ["Mg", 0.7161, 0.3278, 0.692], ["N", 0.2466, 0.7454, 0.9679], ["N", 0.5188, 0.5054, 0.6257], ["Mg", 0.4969, 0.8429, 0.6369], ["O", 0.2027, 0.5439, 0.6893], ["O", 0.8551, 0.6811, 0.6215], ["N", 0.1382, 0.7694, 0.9086], ["O", 0.8312, 0.1668, 0.6233], ["N", 0.9245, 0.4773, 0.6718], ["La", 0.0192, 0.9723, 0.8252], ["Mg", 0.8301, 0.1382, 0.8697], ["Mg", 0.5971, 0.1612, 0.8855], ["Mg", 0.8457, 0.0091, 0.6365], ["O", 0.5004, 0.0106, 0.6232], ["O", 0.0881, 0.4882, 0.7652], ["Mg", 0.4109, 0.2746, 0.929], ["La", 0.3715, 0.9944, 0.6988], ["O", 0.9809, 0.7103, 0.7479], ["Mg", 0.8034, 0.5215, 0.6474], ["O", 0.7179, 0.0884, 0.9057]]}, "structure_after_r2scan": {"lattice_angstrom": [[9.567, 5.524, 0.0], [-9.567, 5.524, 0.0], [0.0, 0.0, 48.074]], "sites_fractional": [["Ga", 0.9999, 0.5007, 0.5762], ["Ga", 0.168, 0.8339, 0.5799], ["Ga", 0.0034, 0.0045, 0.5815], ["Ga", 0.167, 0.3354, 0.5857], ["Ga", 0.3327, 0.6663, 0.5843], ["Ga", 0.3317, 0.1712, 0.5852], ["Ga", 0.5015, 0.4995, 0.587], ["Ga", 0.6673, 0.8357, 0.5843], ["Ga", 0.4996, 0.0059, 0.5837], ["Ga", 0.6649, 0.3361, 0.5852], ["Ga", 0.8367, 0.672, 0.5831], ["Ga", 0.8323, 0.1695, 0.5848], ["N", 0.1683, 0.6651, 0.5688], ["N", 0.3349, 0.0032, 0.5694], ["N", 0.1664, 0.1727, 0.5696], ["N", 0.334, 0.5009, 0.5713], ["N", 0.5004, 0.8364, 0.5714], ["N", 0.5023, 0.3365, 0.5704], ["N", 0.668, 0.6702, 0.5711], ["N", 0.832, 0.0026, 0.5706], ["N", 0.6676, 0.1712, 0.5709], ["N", 0.8328, 0.5022, 0.5705], ["N", 0.0006, 0.8356, 0.5688], ["N", 0.9994, 0.3332, 0.5705], ["Ga", 0.1689, 0.6677, 0.5283], ["Ga", 0.3348, 0.0022, 0.5295], ["Ga", 0.1677, 0.1681, 0.5297], ["Ga", 0.3339, 0.4994, 0.5307], ["Ga", 0.5004, 0.8341, 0.5303], ["Ga", 0.4998, 0.3339, 0.5304], ["Ga", 0.6656, 0.6665, 0.5304], ["Ga", 0.8326, 0.9999, 0.5299], ["Ga", 0.6666, 0.1675, 0.5302], ["Ga", 0.8307, 0.4998, 0.5291], ["Ga", 0.9995, 0.8337, 0.5289], ["Ga", 0.0005, 0.3308, 0.5293], ["N", 0.0, 0.5, 0.5163], ["N", 0.1667, 0.8333, 0.5163], ["N", 0.0, 0.0, 0.5163], ["N", 0.1667, 0.3333, 0.5163], ["N", 0.3333, 0.6667, 0.5163], ["N", 0.3333, 0.1667, 0.5163], ["N", 0.5, 0.5, 0.5163], ["N", 0.6667, 0.8333, 0.5163], ["N", 0.5, 0.0, 0.5163], ["N", 0.6667, 0.3333, 0.5163], ["N", 0.8333, 0.6667, 0.5163], ["N", 0.8333, 0.1667, 0.5163], ["Ga", 0.0, 0.5, 0.4756], ["Ga", 0.1667, 0.8333, 0.4756], ["Ga", 0.0, 0.0, 0.4756], ["Ga", 0.1667, 0.3333, 0.4756], ["Ga", 0.3333, 0.6667, 0.4756], ["Ga", 0.3333, 0.1667, 0.4756], ["Ga", 0.5, 0.5, 0.4756], ["Ga", 0.6667, 0.8333, 0.4756], ["Ga", 0.5, 0.0, 0.4756], ["Ga", 0.6667, 0.3333, 0.4756], ["Ga", 0.8333, 0.6667, 0.4756], ["Ga", 0.8333, 0.1667, 0.4756], ["N", 0.1667, 0.6667, 0.4623], ["N", 0.3333, 1.0, 0.4623], ["N", 0.1667, 0.1667, 0.4623], ["N", 0.3333, 0.5, 0.4623], ["N", 0.5, 0.8333, 0.4623], ["N", 0.5, 0.3333, 0.4623], ["N", 0.6667, 0.6667, 0.4623], ["N", 0.8333, 1.0, 0.4623], ["N", 0.6667, 0.1667, 0.4623], ["N", 0.8333, 0.5, 0.4623], ["N", 0.0, 0.8333, 0.4623], ["N", 1.0, 0.3333, 0.4623], ["Ga", 0.1667, 0.6667, 0.4216], ["Ga", 0.3333, 1.0, 0.4216], ["Ga", 0.1667, 0.1667, 0.4216], ["Ga", 0.3333, 0.5, 0.4216], ["Ga", 0.5, 0.8333, 0.4216], ["Ga", 0.5, 0.3333, 0.4216], ["Ga", 0.6667, 0.6667, 0.4216], ["Ga", 0.8333, 1.0, 0.4216], ["Ga", 0.6667, 0.1667, 0.4216], ["Ga", 0.8333, 0.5, 0.4216], ["Ga", 0.0, 0.8333, 0.4216], ["Ga", 1.0, 0.3333, 0.4216], ["N", 0.0, 0.5, 0.4082], ["N", 0.1667, 0.8333, 0.4082], ["N", 0.0, 0.0, 0.4082], ["N", 0.1667, 0.3333, 0.4082], ["N", 0.3333, 0.6667, 0.4082], ["N", 0.3333, 0.1667, 0.4082], ["N", 0.5, 0.5, 0.4082], ["N", 0.6667, 0.8333, 0.4082], ["N", 0.5, 0.0, 0.4082], ["N", 0.6667, 0.3333, 0.4082], ["N", 0.8333, 0.6667, 0.4082], ["N", 0.8333, 0.1667, 0.4082], ["Ga", 0.0, 0.5, 0.3675], ["Ga", 0.1667, 0.8333, 0.3675], ["Ga", 0.0, 0.0, 0.3675], ["Ga", 0.1667, 0.3333, 0.3675], ["Ga", 0.3333, 0.6667, 0.3675], ["Ga", 0.3333, 0.1667, 0.3675], ["Ga", 0.5, 0.5, 0.3675], ["Ga", 0.6667, 0.8333, 0.3675], ["Ga", 0.5, 0.0, 0.3675], ["Ga", 0.6667, 0.3333, 0.3675], ["Ga", 0.8333, 0.6667, 0.3675], ["Ga", 0.8333, 0.1667, 0.3675], ["N", 0.1667, 0.6667, 0.3542], ["N", 0.3333, 1.0, 0.3542], ["N", 0.1667, 0.1667, 0.3542], ["N", 0.3333, 0.5, 0.3542], ["N", 0.5, 0.8333, 0.3542], ["N", 0.5, 0.3333, 0.3542], ["N", 0.6667, 0.6667, 0.3542], ["N", 0.8333, 1.0, 0.3542], ["N", 0.6667, 0.1667, 0.3542], ["N", 0.8333, 0.5, 0.3542], ["N", 0.0, 0.8333, 0.3542], ["N", 1.0, 0.3333, 0.3542], ["H", 0.3333, 1.0, 0.333], ["H", 0.1667, 0.1667, 0.333], ["H", 0.3333, 0.5, 0.333], ["H", 0.5, 0.8333, 0.333], ["H", 0.6667, 0.6667, 0.333], ["H", 0.6667, 0.1667, 0.333], ["H", 0.8333, 0.5, 0.333], ["H", 0.0, 0.8333, 0.333], ["H", 1.0, 0.3333, 0.333], ["Ga", 0.9987, 0.4962, 0.0065], ["Ga", 0.1764, 0.821, 0.9985], ["Ga", 0.9964, 0.9949, 0.9974], ["Ga", 0.1746, 0.3407, 0.9969], ["Ga", 0.3229, 0.6798, 0.9988], ["Ga", 0.3295, 0.1584, 0.9979], ["Ga", 0.5071, 0.497, 0.9981], ["Ga", 0.6475, 0.8147, 0.0019], ["Ga", 0.5071, 0.002, 0.9989], ["Ga", 0.6634, 0.3305, 0.0075], ["Ga", 0.8452, 0.672, 0.997], ["Ga", 0.8328, 0.1616, 1.0], ["N", 0.1575, 0.6576, 0.0181], ["N", 0.3366, 0.997, 0.0123], ["N", 0.1644, 0.1661, 0.0117], ["N", 0.3415, 0.511, 0.0108], ["N", 0.4934, 0.8342, 0.015], ["N", 0.4944, 0.3262, 0.0137], ["N", 0.6742, 0.6609, 0.0129], ["N", 0.8252, 0.9892, 0.012], ["N", 0.671, 0.1679, 0.0144], ["N", 0.8314, 0.4993, 0.0134], ["N", 0.0107, 0.8357, 0.0116], ["N", 0.0009, 0.3292, 0.0132], ["Ga", 0.1675, 0.6675, 0.0566], ["Ga", 0.3337, 0.9996, 0.0529], ["Ga", 0.166, 0.1664, 0.0525], ["Ga", 0.3344, 0.5025, 0.0522], ["Ga", 0.4984, 0.8334, 0.0544], ["Ga", 0.4963, 0.3322, 0.0545], ["Ga", 0.6679, 0.6654, 0.0534], ["Ga", 0.8327, 0.9977, 0.0531], ["Ga", 0.6666, 0.1644, 0.0549], ["Ga", 0.8339, 0.5023, 0.0551], ["Ga", 0.0025, 0.8345, 0.0526], ["Ga", 0.0011, 0.3317, 0.0543], ["N", 0.0, 0.5, 0.0673], ["N", 0.1667, 0.8333, 0.0673], ["N", 0.0, 0.0, 0.0673], ["N", 0.1667, 0.3333, 0.0673], ["N", 0.3333, 0.6667, 0.0673], ["N", 0.3333, 0.1667, 0.0673], ["N", 0.5, 0.5, 0.0673], ["N", 0.6667, 0.8333, 0.0673], ["N", 0.5, 0.0, 0.0673], ["N", 0.6667, 0.3333, 0.0673], ["N", 0.8333, 0.6667, 0.0673], ["N", 0.8333, 0.1667, 0.0673], ["Ga", 0.0, 0.5, 0.108], ["Ga", 0.1667, 0.8333, 0.108], ["Ga", 0.0, 0.0, 0.108], ["Ga", 0.1667, 0.3333, 0.108], ["Ga", 0.3333, 0.6667, 0.108], ["Ga", 0.3333, 0.1667, 0.108], ["Ga", 0.5, 0.5, 0.108], ["Ga", 0.6667, 0.8333, 0.108], ["Ga", 0.5, 0.0, 0.108], ["Ga", 0.6667, 0.3333, 0.108], ["Ga", 0.8333, 0.6667, 0.108], ["Ga", 0.8333, 0.1667, 0.108], ["N", 0.1667, 0.6667, 0.1214], ["N", 0.3333, 1.0, 0.1214], ["N", 0.1667, 0.1667, 0.1214], ["N", 0.3333, 0.5, 0.1214], ["N", 0.5, 0.8333, 0.1214], ["N", 0.5, 0.3333, 0.1214], ["N", 0.6667, 0.6667, 0.1214], ["N", 0.8333, 1.0, 0.1214], ["N", 0.6667, 0.1667, 0.1214], ["N", 0.8333, 0.5, 0.1214], ["N", 0.0, 0.8333, 0.1214], ["N", 1.0, 0.3333, 0.1214], ["Ga", 0.1667, 0.6667, 0.1621], ["Ga", 0.3333, 1.0, 0.1621], ["Ga", 0.1667, 0.1667, 0.1621], ["Ga", 0.3333, 0.5, 0.1621], ["Ga", 0.5, 0.8333, 0.1621], ["Ga", 0.5, 0.3333, 0.1621], ["Ga", 0.6667, 0.6667, 0.1621], ["Ga", 0.8333, 1.0, 0.1621], ["Ga", 0.6667, 0.1667, 0.1621], ["Ga", 0.8333, 0.5, 0.1621], ["Ga", 0.0, 0.8333, 0.1621], ["Ga", 1.0, 0.3333, 0.1621], ["N", 0.0, 0.5, 0.1754], ["N", 0.1667, 0.8333, 0.1754], ["N", 0.0, 0.0, 0.1754], ["N", 0.1667, 0.3333, 0.1754], ["N", 0.3333, 0.6667, 0.1754], ["N", 0.3333, 0.1667, 0.1754], ["N", 0.5, 0.5, 0.1754], ["N", 0.6667, 0.8333, 0.1754], ["N", 0.5, 0.0, 0.1754], ["N", 0.6667, 0.3333, 0.1754], ["N", 0.8333, 0.6667, 0.1754], ["N", 0.8333, 0.1667, 0.1754], ["Ga", 0.0, 0.5, 0.2161], ["Ga", 0.1667, 0.8333, 0.2161], ["Ga", 0.0, 0.0, 0.2161], ["Ga", 0.1667, 0.3333, 0.2161], ["Ga", 0.3333, 0.6667, 0.2161], ["Ga", 0.3333, 0.1667, 0.2161], ["Ga", 0.5, 0.5, 0.2161], ["Ga", 0.6667, 0.8333, 0.2161], ["Ga", 0.5, 0.0, 0.2161], ["Ga", 0.6667, 0.3333, 0.2161], ["Ga", 0.8333, 0.6667, 0.2161], ["Ga", 0.8333, 0.1667, 0.2161], ["N", 0.1667, 0.6667, 0.2294], ["N", 0.3333, 1.0, 0.2294], ["N", 0.1667, 0.1667, 0.2294], ["N", 0.3333, 0.5, 0.2294], ["N", 0.5, 0.8333, 0.2294], ["N", 0.5, 0.3333, 0.2294], ["N", 0.6667, 0.6667, 0.2294], ["N", 0.8333, 1.0, 0.2294], ["N", 0.6667, 0.1667, 0.2294], ["N", 0.8333, 0.5, 0.2294], ["N", 0.0, 0.8333, 0.2294], ["N", 1.0, 0.3333, 0.2294], ["H", 0.3333, 1.0, 0.2506], ["H", 0.1667, 0.1667, 0.2506], ["H", 0.3333, 0.5, 0.2506], ["H", 0.5, 0.8333, 0.2506], ["H", 0.6667, 0.6667, 0.2506], ["H", 0.6667, 0.1667, 0.2506], ["H", 0.8333, 0.5, 0.2506], ["H", 0.0, 0.8333, 0.2506], ["H", 1.0, 0.3333, 0.2506], ["N", 0.1557, 0.9003, 0.6695], ["O", 0.2595, 0.4045, 0.8221], ["O", 0.3125, 0.1419, 0.9602], ["Mg", 0.0211, 0.8504, 0.6351], ["O", 0.8508, 0.8782, 0.7891], ["O", 0.4062, 0.6988, 0.7827], ["O", 0.8086, 0.5552, 0.8821], ["O", 0.8944, 0.9136, 0.8712], ["O", 0.5232, 0.4646, 0.961], ["Mg", 0.08, 0.3098, 0.7539], ["La", 0.2453, 0.3023, 0.8716], ["O", 0.9584, 0.2672, 0.7208], ["Mg", 0.8572, 0.7166, 0.8598], ["O", 0.8385, 0.172, 0.962], ["O", 0.9807, 0.9975, 0.9586], ["La", 0.5737, 0.6898, 0.8796], ["O", 0.9559, 0.0707, 0.6705], ["La", 0.3637, 0.9159, 0.9322], ["La", 0.1504, 0.6817, 0.6588], ["O", 0.1934, 0.0725, 0.7201], ["N", 0.321, 0.1661, 0.623], ["Mg", 0.3445, 0.0527, 0.8266], ["La", 0.0255, 0.6629, 0.7993], ["Mg", 0.7076, 0.2083, 0.9379], ["La", 0.3334, 0.293, 0.7937], ["O", 0.0246, 0.2775, 0.868], ["N", 0.9014, 0.4321, 0.9316], ["O", 0.2486, 0.294, 0.6749], ["O", 0.4245, 0.7564, 0.9083], ["La", 0.9863, 0.3391, 0.8179], ["O", 0.8833, 0.8949, 0.7199], ["La", 0.0211, 0.5465, 0.7274], ["O", 0.7911, 0.0661, 0.827], ["Mg", 0.4119, 0.5627, 0.7562], ["La", 0.0522, 0.9411, 0.7572], ["O", 0.5321, 0.5144, 0.7802], ["O", 0.556, 0.0315, 0.962], ["N", 0.8378, 0.4395, 0.8059], ["La", 0.9448, 0.4525, 0.8826], ["N", 0.4419, 0.001, 0.8576], ["O", 0.199, 0.1446, 0.9099], ["O", 0.9986, 0.9995, 0.6196], ["La", 0.4196, 0.9265, 0.7698], ["O", 0.162, 0.8182, 0.6172], ["O", 0.2418, 0.1493, 0.8365], ["Mg", 0.1581, 0.1676, 0.6412], ["O", 0.5638, 0.2381, 0.9186], ["O", 0.0274, 0.1726, 0.7848], ["N", 0.7547, 0.2677, 0.8595], ["La", 0.7133, 0.5242, 0.9273], ["O", 0.5224, 0.2614, 0.6782], ["La", 0.7341, 0.938, 0.9396], ["O", 0.7443, 0.7529, 0.9173], ["O", 0.725, 0.6203, 0.6734], ["Mg", 0.684, 0.6789, 0.6383], ["O", 0.2763, 0.3634, 0.7504], ["Mg", 0.8198, 0.0424, 0.7864], ["Mg", 0.494, 0.3165, 0.6404], ["La", 0.997, 0.3084, 0.6724], ["O", 0.1367, 0.5866, 0.8331], ["O", 0.5027, 0.6305, 0.7199], ["Mg", 0.671, 0.1743, 0.6409], ["O", 0.8937, 0.6693, 0.9606], ["Mg", 0.3797, 0.7027, 0.7067], ["Mg", 0.9976, 0.3384, 0.9482], ["La", 0.2909, 0.7775, 0.8675], ["O", 0.6772, 0.6346, 0.8411], ["O", 0.3135, 0.8093, 0.7292], ["N", 0.1793, 0.3579, 0.958], ["N", 0.6782, 0.0488, 0.7608], ["La", 0.3431, 0.502, 0.6515], ["O", 0.6765, 0.3425, 0.624], ["La", 0.6789, 0.2776, 0.766], ["Mg", 0.3045, 0.5956, 0.8167], ["Mg", 0.1545, 0.1688, 0.9486], ["O", 0.2217, 0.9415, 0.7912], ["O", 0.424, 0.8278, 0.6745], ["O", 0.5749, 0.761, 0.9666], ["Mg", 0.6238, 0.1033, 0.8307], ["Mg", 0.3093, 0.992, 0.6342], ["La", 0.3895, 0.5635, 0.9405], ["O", 0.3293, 0.6753, 0.6226], ["La", 0.6654, 0.3985, 0.8358], ["O", 0.0142, 0.7912, 0.8357], ["La", 0.3706, 0.2952, 0.7136], ["N", 0.4425, 0.4622, 0.9019], ["O", 0.1516, 0.3357, 0.6241], ["La", 0.0133, 0.8986, 0.9125], ["N", 0.5241, 0.1943, 0.8051], ["Mg", 0.0479, 0.6437, 0.9431], ["O", 0.4511, 0.7119, 0.8431], ["O", 0.7229, 0.1579, 0.6802], ["La", 0.7722, 0.0398, 0.7164], ["La", 0.737, 0.6485, 0.7195], ["O", 0.7595, 0.4403, 0.7264], ["O", 0.4659, 0.1427, 0.7381], ["La", 0.6198, 0.722, 0.8042], ["Mg", 0.0455, 0.9828, 0.6919], ["O", 0.6686, 0.8421, 0.6249], ["Mg", 0.7165, 0.3294, 0.6924], ["N", 0.2421, 0.7418, 0.9678], ["N", 0.5159, 0.5045, 0.6256], ["Mg", 0.4951, 0.8447, 0.6375], ["O", 0.2026, 0.5477, 0.6907], ["O", 0.8515, 0.6816, 0.6217], ["N", 0.1378, 0.7835, 0.9099], ["O", 0.8254, 0.1649, 0.623], ["N", 0.9238, 0.4817, 0.6713], ["La", 0.0023, 0.9937, 0.8292], ["Mg", 0.8267, 0.1223, 0.8695], ["Mg", 0.5899, 0.1458, 0.8852], ["Mg", 0.846, 0.0122, 0.6368], ["O", 0.4978, 0.0112, 0.6232], ["O", 0.0626, 0.4686, 0.7682], ["Mg", 0.4068, 0.268, 0.9268], ["La", 0.3731, 0.0008, 0.6992], ["O", 0.9765, 0.7106, 0.7494], ["Mg", 0.7971, 0.5203, 0.6477], ["O", 0.712, 0.0782, 0.9058]]}, "definitions": "The barrier for holes is the channel's valence edge less the insulator's, and that for electrons is the insulator's conduction edge less the channel's. By our own rule, the glass's valence edge passes over one filled level for every 20 anions, which in oxides usually puts it 0.2 to 0.7 eV under the highest, and with nitrogen can put it further. Its conduction edge passes over up to as many empty levels that are spread over fewer than ten atoms.", "run_times": ["r²SCAN and HSE06 on the channel's crystal (4 atoms): 11 s on 16 vCPUs (Intel Xeon).", "melt, quench and vibrations of the glass with PET-MAD, 6 runs (107 atoms): 870 to 926 s each on 4 vCPUs (Intel Xeon).", "r²SCAN relaxation of the glass in the DFT code, 6 runs (107 atoms): 137 to 635 s each on 16 vCPUs (AMD EPYC, Intel Xeon).", "levels of the glass in the DFT code, once with HSE06 and twice with dielectric-dependent PBE0, 6 runs (107 atoms): 282 to 725 s each on 16 vCPUs (AMD EPYC, Intel Xeon).", "melt and quench of the insulator on the channel with PET-MAD, 10 runs (287 atoms): 1,239 to 2,143 s each on 16 vCPUs (AMD EPYC).", "r²SCAN relaxation of the stack in the DFT code, 10 runs (377 atoms): 471 to 1,457 s each on 16 vCPUs (AMD EPYC, Intel Xeon)."]}